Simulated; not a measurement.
{"property": "core-level binding energies and their shifts (XPS)", "surface": "bare α-Al₂O₃(0001)", "species": "SiMe3(OMe) (methoxytrimethylsilane), adsorbed whole. Its O is bonded to 1 Al of the surface.", "structure_from": "r²SCAN+rVV10 in our DFT code relaxed it, after a search with a learned potential. It's the lowest structure found in which the adsorbate stays whole, but the search also met a lower product of a reaction. In that functional it lies at -2.00 eV from the clean slab and the free adsorbate.", "series": ["Core levels after adsorption of trimethylsilyl compounds, Me3SiX, on bare α-Al₂O₃(0001), changing the group X", "Core levels after adsorption of SiMe3(OMe) on bare oxides, changing the oxide", "Core levels after adsorption of SiMe3(OMe) on α-Al₂O₃(0001), changing how the surface is ended"], "slab": "The slab was cut from the bulk crystal, with 4 Al–O₃–Al layers, of which the lowest is held. Its back is bare and relaxed. Here its cell has 56 Al, 85 O, Si, 4 C and 12 H in all, on 1.37 nm², which makes 0.73 of the added species per nm².", "definition": "A binding energy is the energy that takes one electron out of that atom's core shell, with the other electrons relaxed and the nuclei held, as in the main line of an X-ray photoelectron spectrum (XPS). It counts from the clean face's vacuum level, with the substrate's own lines held where they are on the clean face, as spectra are aligned in practice. A measured spectrum counts from the sample's Fermi level, and so lies several eV lower, so it's the distances between the lines here, the substrate's included, that compare with one. A shift is this line less the other, so that a positive one is a higher binding energy. Its initial-state part is the change in the depth of the shell's Kohn–Sham level without a hole, and its final-state part is the rest, which is negative where the hole is better screened. Satellites, multiplets and vibrations are left out.", "method": "Plane-wave PAW DFT in VASP 6.6.1, in r²SCAN, HSE06 and PBEsol, all on that one structure, with a cutoff of 450 eV, real-space projectors, Gaussian smearing of 0.05 eV, the Γ point, and the Coulomb kernel cut off across the vacuum. The PAW files are Al_GW, O, Si_GW, C and H. Each energy is the difference of two self-consistent total energies, with and without the hole (ΔSCF). The hole is spherical and has no spin, and the rest of the core is frozen. The runs have no spin. The electron leaves the slab. Our own classical correction turns the thin slab, with a hole in every cell, into a thick solid with one hole. It treats the hole as a charge in a layered dielectric (after Komsa and Pasquarello, Phys. Rev. Lett. 110, 095505, 2013), whose permittivity is the slab's own answer to a field in r²SCAN. With a hole the bands' fillings are held, with few or no empty bands, so VASP's warnings of too few bands and of their order are expected. The energy is minimised until a step gains under 3 meV, or for at most 16 steps (twice, if those still gain over 30), in PBEsol from the ground state's orbitals, and then in each other functional from the last one's. That aims at the state which grows out of the ground state, though where the hole pulls an empty level down, electrons can drift into it. Charges are Bader's, from critic2, and count the hole's own. They're only a rough guide to a shift, since a hole makes its atom's basin swell, and the border between two atoms of one element moves easily. So a species' gain of Bader electrons overstates what the hole draws from the slab, most of all where its atom is bonded to the surface. A bond here is a distance within about 0.4 Å of the sum of two covalent radii.", "scale": "The calculation gives only differences, so each functional is made to match one measured line of each element, which no shift depends on: Si 2p3/2 at 107.1 eV in SiH4 gas (our estimate from the 107.3 eV that Ozaki et al., 2016 give for Si 2p, which we take for the doublet's centre); O 1s at 539.9 eV in H2O gas (as given by Ozaki et al., 2016); C 1s at 290.84 eV in CH4 gas (as given by Wang and Chong, 2025); Al 2p3/2 at 72.7 eV from the Fermi level in aluminium (as given by Preobrajenski et al., 2021), with HSE06 made to match r²SCAN on AlCl3 gas instead. ", "known_errors": "Our lab check was on OH, water and small molecules on oxides, half of them on TiO₂. r²SCAN missed 14 measured shifts between two lines of one element in one sample by 0.30 eV on average, or 11% of their mean size (HSE06 by 0.31 eV and PBEsol by 0.29 eV), and by 1.1 at most, and had the right sign in 14 of the 14 of 0.2 eV or more. It missed 4 distances between lines of unlike elements by 0.34 eV on average, or 0.16% (HSE06 by 0.26 eV and PBEsol by 0.53 eV), and by 0.5 at most. That met our own marks. It had no case like this one, with such a species on this sort of substrate, so these values' errors may be larger. The scale of Al is set in a metallic crystal, and carries over to other materials less well. On such scales r²SCAN's binding energies of gases were off from measurements by -0.1 to +0.1 eV for Sn, -1.2 to -0.3 eV for Ti, -1.1 to -0.3 eV for Cr, +0.3 to +0.4 eV for Fe and +0.2 to +0.9 eV for Co (at most 0.3%), and no other element was tested. A distance between such a line and another element's has that error too, and shifts between like compounds should be surer. On the molecules by which we chose the PAW files, r²SCAN's shifts differed on average from those of all-electron PySCF, whose whole core relaxes, by 0.18 eV for Si (7%; 6 molecules; 0.11 eV in the final-state part alone), 0.03 eV for O (2%; 8 molecules; 0.05 eV in the final-state part alone), 0.05 eV for C (1%; 10 molecules; 0.03 eV in the final-state part alone) and 0.15 eV for Al (6%; 6 molecules; 0.09 eV in the final-state part alone). In tests on a few insulators and semiconductors, a line moved by 0.03 eV on average and 0.16 at most with the holes twice as far apart, at the same coverage (21 holes, in PBEsol); by 0.03 eV on average and 0.10 at most with a thicker slab (9 holes, in PBEsol); by 0.01 eV on average and 0.08 at most with a finer k-mesh (15 holes, in PBEsol); by 0.03 eV on average and 0.13 at most with a cutoff of 600 eV and exact projectors (9 holes, in r²SCAN). Between our thin slabs of one compound, the distance of the substrate's own lines from each other varies by up to about 0.4 eV (0.7 in SrTiO₃). No shift of a surface species from a free molecule was checked against measurements, and such a one also has the error of the face's vacuum level. The lines are for this coverage, and include the field of the species in the other cells. In three PBEsol tests outside metals, a quarter of the coverage moved a line by 0.14 to 0.37 eV, or 14 to 27% of the species' change to the vacuum level. A line also depends on its structure: bonds 0.02 Å shorter moved one molecule's Hf 4f by 0.22 eV.", "substrate": {"about": "Its own lines are of a hole on one atom near the clean slab's middle, which is only 3 Å under its outermost atoms, moved by their initial-state shifts to the mean of that element's atoms there.", "binding_energy_eV": {"Al 2p3/2": {"r²SCAN": 78.69, "HSE06": 78.57, "PBEsol": 78.47}, "O 1s": {"r²SCAN": 535.34, "HSE06": 535.24, "PBEsol": 535.46}}, "electronic_permittivity_in_the_slab's_middle_in_r²SCAN": 3.2, "change_of_the_vacuum_level_from_the_clean_face's_in_r²SCAN_eV": -0.73}, "lines": [{"line": "Si 2p3/2", "atom": "Si1", "which_is": "Si in SiMe3(OMe), bonded to O and 3 C", "atoms_like_it_with_itself": 1, "bond_lengths_ang": {"O": [1.73], "C": [1.85, 1.85, 1.86]}, "height_over_the_clean_face's_outermost_heavy_atom_ang": 3.3, "binding_energy_eV": {"r²SCAN": 106.78, "HSE06": 106.82, "PBEsol": 106.73}, "shifts": [{"from": "free SiMe3(OMe)'s Si bonded to O and 3 C", "eV": {"r²SCAN": 0.47, "HSE06": 0.48, "PBEsol": 0.42}, "initial-state_part_in_r²SCAN_eV": 1.27, "final-state_part_in_r²SCAN_eV": -0.8}], "in_r²SCAN": {"bader_charge_without_and_with_the_hole_e": [2.88, 2.1], "species'_gain_of_bader_electrons_with_the_hole": 0.08, "correction_for_the_hole's_images_already_included_eV": 2.7}}, {"line": "O 1s", "atom": "O2", "which_is": "O in SiMe3(OMe), bonded to C and Si, and to Al of the surface", "atoms_like_it_with_itself": 1, "bond_lengths_ang": {"C": [1.46], "Si": [1.73], "surface Al": [1.88]}, "height_over_the_clean_face's_outermost_heavy_atom_ang": 2.2, "binding_energy_eV": {"r²SCAN": 538.87, "HSE06": 538.84, "PBEsol": 538.91}, "shifts": [{"from": "the substrate's own line", "eV": {"r²SCAN": 3.53, "HSE06": 3.6, "PBEsol": 3.45}, "initial-state_part_in_r²SCAN_eV": 2.92, "final-state_part_in_r²SCAN_eV": 0.61}, {"from": "free SiMe3(OMe)'s O bonded to C and Si", "eV": {"r²SCAN": 1.29, "HSE06": 1.29, "PBEsol": 1.23}, "initial-state_part_in_r²SCAN_eV": 2.31, "final-state_part_in_r²SCAN_eV": -1.02}], "in_r²SCAN": {"bader_charge_without_and_with_the_hole_e": [-1.44, -0.84], "species'_gain_of_bader_electrons_with_the_hole": 0.1, "correction_for_the_hole's_images_already_included_eV": 2.59}}, {"line": "C 1s", "atom": "C3", "which_is": "C in SiMe3(OMe), bonded to 3 H and O", "atoms_like_it_with_itself": 1, "bond_lengths_ang": {"H": [1.09, 1.09, 1.09], "O": [1.46]}, "height_over_the_clean_face's_outermost_heavy_atom_ang": 2.7, "binding_energy_eV": {"r²SCAN": 292.21, "HSE06": 292.25, "PBEsol": 292.09}, "shifts": [{"from": "free SiMe3(OMe)'s C bonded to 3 H and O", "eV": {"r²SCAN": 0.08, "HSE06": 0.11, "PBEsol": 0.02}, "initial-state_part_in_r²SCAN_eV": 1.05, "final-state_part_in_r²SCAN_eV": -0.97}], "in_r²SCAN": {"bader_charge_without_and_with_the_hole_e": [0.43, -0.61], "species'_gain_of_bader_electrons_with_the_hole": 0.1, "correction_for_the_hole's_images_already_included_eV": 2.6}}, {"line": "C 1s", "atom": "C4", "which_is": "C in SiMe3(OMe), bonded to 3 H and Si", "atoms_like_it_with_itself": 2, "bond_lengths_ang": {"H": [1.09, 1.09, 1.09], "Si": [1.85]}, "height_over_the_clean_face's_outermost_heavy_atom_ang": 3.0, "binding_energy_eV": {"r²SCAN": 289.51, "HSE06": 289.54, "PBEsol": 289.53}, "shifts": [{"from": "free SiMe3(OMe)'s C bonded to 3 H and Si", "eV": {"r²SCAN": -0.29, "HSE06": -0.29, "PBEsol": -0.32}, "initial-state_part_in_r²SCAN_eV": 0.59, "final-state_part_in_r²SCAN_eV": -0.88}], "in_r²SCAN": {"bader_charge_without_and_with_the_hole_e": [-0.82, -1.44], "species'_gain_of_bader_electrons_with_the_hole": 0.07, "correction_for_the_hole's_images_already_included_eV": 2.66}}, {"line": "C 1s", "atom": "C5", "which_is": "C in SiMe3(OMe), bonded to 3 H and Si", "atoms_like_it_with_itself": 1, "bond_lengths_ang": {"H": [1.09, 1.09, 1.09], "Si": [1.86]}, "height_over_the_clean_face's_outermost_heavy_atom_ang": 5.0, "binding_energy_eV": {"r²SCAN": 290.19, "HSE06": 290.22, "PBEsol": 290.22}, "shifts": [{"from": "free SiMe3(OMe)'s C bonded to 3 H and Si", "eV": {"r²SCAN": 0.36, "HSE06": 0.37, "PBEsol": 0.33}, "initial-state_part_in_r²SCAN_eV": 1.01, "final-state_part_in_r²SCAN_eV": -0.65}], "in_r²SCAN": {"bader_charge_without_and_with_the_hole_e": [-0.73, -1.39], "species'_gain_of_bader_electrons_with_the_hole": 0.06, "correction_for_the_hole's_images_already_included_eV": 2.87}}, {"line": "Al 2p3/2", "atom": "Al6", "which_is": "surface Al bonded to 3 O, and to O of the species", "atoms_like_it_with_itself": 1, "bond_lengths_ang": {"O": [1.72, 1.72, 1.72], "species O": [1.88]}, "height_over_the_clean_face's_outermost_heavy_atom_ang": 0.3, "binding_energy_eV": {"r²SCAN": 78.44, "HSE06": 78.38, "PBEsol": 78.34}, "shifts": [{"from": "the substrate's own line", "eV": {"r²SCAN": -0.25, "HSE06": -0.2, "PBEsol": -0.14}, "initial-state_part_in_r²SCAN_eV": -0.63, "final-state_part_in_r²SCAN_eV": 0.38}], "in_r²SCAN": {"bader_charge_without_and_with_the_hole_e": [2.48, 2.98], "correction_for_the_hole's_images_already_included_eV": 2.32}}], "agreement_of_the_functionals": {"shifts_whose_sign_they_agree_on": 6, "shifts_whose_sign_they_disagree_on": 0, "other_shifts_within_0.1_eV_of_zero_in_one_or_more": 1, "their_mean_span": "0.08 eV, or 9% of the shifts' mean size"}, "clean_face's_top_atoms'_binding_energies_in_r²SCAN_eV": ["Al bonded to 3 O, 0.0 Å deep: 79.04", "O bonded to 3 Al, 0.1 Å deep: 535.48", "Al bonded to 6 O, 1.0 Å deep: 78.19", "Al bonded to 6 O, 1.3 Å deep: 78.65"], "structure": {"about": "In Å, with z along the outward normal. The atoms with lines are numbered, and the rest of the species and the slab's nearest atoms follow.", "cell_ang": [[12.576, 0.0, 0.0], [-6.288, 10.891, 0.0], [0.0, 0.0, 23.0]], "atoms": ["Si1 0.00 0.00 0.00", "O2 0.31 -1.33 -1.06", "C3 1.11 -2.46 -0.58", "C4 1.32 1.27 -0.29", "C5 0.09 -0.69 1.73", "Al6 0.18 -1.30 -2.93", "H 1.20 2.11 0.40", "H 1.26 1.64 -1.32", "H 2.31 0.84 -0.13", "C -1.71 0.58 -0.37", "H -2.42 -0.25 -0.33", "H -2.02 1.32 0.39", "H -1.80 1.05 -1.35", "H -0.16 0.11 2.43", "H 1.08 -1.06 2.00", "H -0.64 -1.49 1.89", "H 2.10 -2.10 -0.29", "H 1.21 -3.16 -1.41", "H 0.59 -2.91 0.26", "O 1.71 -1.89 -3.45", "O -0.09 0.33 -3.42", "O -1.09 -2.35 -3.43", "O 0.80 -4.31 -3.40", "O 0.85 2.76 -3.41", "O -2.01 2.28 -3.42", "O 2.47 0.73 -3.41", "O -2.74 -0.34 -3.41", "Al -1.60 0.74 -4.29", "Al -0.71 -3.87 -4.28", "Al 2.84 -0.79 -4.28", "O 3.36 -3.92 -3.41", "O -1.34 -0.67 -5.58", "O 1.49 -0.30 -5.59", "O 0.39 -2.95 -5.59", "Al 1.07 1.26 -4.56", "Al -2.49 -1.82 -4.55", "Al 1.96 -3.36 -4.57", "Al 3.77 1.80 -3.33", "Al -0.72 3.36 -3.37", "Al -4.32 0.25 -3.32", "Al 1.07 -5.98 -3.36", "Al 0.18 -1.31 -6.43", "O 3.49 3.47 -3.41"]}, "run_times": ["the ground state of a slab in VASP, in PBEsol and then r²SCAN and then HSE06, with its answer to a field (158 atoms): 2,036 s on 16 vCPUs (AMD EPYC).", "a core hole of a slab in VASP, in PBEsol and then r²SCAN and then HSE06, 6 runs (158 atoms): 953 to 1,262 s each on 16 vCPUs (AMD EPYC, Intel Xeon)."]}